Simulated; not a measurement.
{"material": "amorphous Al₂O₃", "defect": "Y in place of Al", "method": "These results are calculated by density functional theory, in the hybrid HSE06 unless a key names another functional. The film is modelled by 6 periodic cells, with no surface, which were chosen from 8 for a low energy and a wide gap. First the learned potential PET-MAD-S 1.6 quenched them from the melt at about 60 K/ps, with springs to keep hot anions from pairing. r²SCAN then aged each by keeping whichever of over 100 local disturbances lowered it, and r²SCAN+rVV10 relaxed it to zero stress. Plain r²SCAN then relaxed its atoms once more. Each site is a random Al atom of a cell. The film only relaxes about the defect, and isn't melted or annealed with it, so an impurity that was there during growth may be bonded otherwise. Our plane-wave PAW DFT code relaxed each charge at fixed volume and spin, first in r²SCAN (500 eV) from distorted starts and from the neighbouring charges' structures, and then in HSE06 (450 eV) from the best of those, at the k-point (¼, ¼, ¼), with Γ too for the band edges. Spin–orbit coupling and zero-point motion are left out. Charged cells have Kumagai and Oba's correction, and vertical levels that of Gake et al., both in our own code, with the film's dielectric constants from perturbation theory in r²SCAN, at Γ in one to three of its cells.", "known_error": "In our tests, mostly on vacancies, H and main-group guests in oxides and nitrides, a site's thermodynamic level in HSE06 moved by 0.05 eV in VASP at the same structures (root mean square), by 0.2 in a cell four times as large, and by 0.2 with 60% more starts, which moved a mean of six sites by 0.1. Most hardly moved, and a few by 1 eV or more. Those starts moved HSE06's vertical levels by 0.4 eV, and formation energies in both HSE06 and r²SCAN by 0.2, apart from two sites in Si₃N₄. Where we compared them, HSE06's gaps of such cells lay from about 1.5 eV under measured ones (SiO₂ and AlN) to about 1 over (Nb₂O₅), so whether a level near an edge is in a real film's gap isn't settled.", "check_against_measurements": "In HSE06, eleven vertical levels in amorphous oxides were 0.9 eV from measured absorption, photoemission and detrapping energies (root mean square), which misses our bar of 0.6, though an absorption also has the attraction that these leave out. The error in a change was 1.2 eV, against 2.1 for predicting none. HSE06's thermodynamic levels in two silicate glasses failed against redox potentials in melts: under 80% of pairs were in order, and changes were worse than predicting none. A melt compensates each charge and these cells don't, and the errors follow the defect's charge, by about 1 eV for each unit.", "definitions": "A level is the Fermi level at which two relaxed charges are equal in energy, whatever barrier lies between them. A vertical level keeps the atoms of its first charge, and has no attraction between electron and hole. Each method's edges are its own highest filled and lowest empty levels of the same cell with nothing added. They can be tail states, and they and the film's own traps can lie on the miscoordinated atoms that a fast quench leaves. U is the level at which a charge gains an electron less that at which it loses one. It is given only at sites where every carrier is on or beside the defect, and the spin on the Y changes in both steps with no bond between anions made or broken, so its mean needn't be the difference of the mean levels. A carrier counts as spread if under about half of it lies in a sphere of 15 atoms' volume. So small a cell can't hold a shallow, hydrogen-like state. A state with no unpaired electron is spin-restricted. Each method has its own state of each charge, which is the lowest that it found, except that one with a spread carrier has to be 0.7 eV lower to count, and one with a carrier trapped elsewhere 0.5 eV. Charges that weren't tried can be lower, as the film itself can trap further carriers. A bond is any contact within 0.45 Å of the covalent radii's sum that no third atom bridges at over 80°. Formation energies have the Fermi level at the method's own valence edge, and exchange atoms with hcp Y and fcc Al. They leave out what the glass itself gained, where undoing the defect shows a gain. If the Y held all the change, its formal valence would be the charge plus 3. An atom's spin or share is that in its Voronoi cell.", "charges_tried": ["+1", "0", "−1"], "site": "6 of 6", "place_angstrom": [0.75, 8.6, 6.04], "bonds_of_the_Al_that_was_there_in_r2scan": "O at 1.81, O at 1.82, O at 1.82, O at 1.84, O at 1.99 Å", "the_host_cells_atoms_by_number_of_bonds_in_r2scan": {"Al": {"4": 23, "5": 18, "6": 3}, "O": {"2": 2, "3": 60, "4": 4}}, "structure_before_relaxing_made_from_the_r2scan_host": {"lattice_angstrom": [[10.379, -0.126, -0.168], [-0.122, 10.994, 0.298], [-0.164, 0.294, 10.325]], "positions_angstrom": {"Al1": [9.37, 5.5, 9.98], "Al2": [4.65, 4.14, 8.92], "Al3": [6.24, 9.67, 0.53], "Al4": [5.31, 1.0, 8.33], "Al5": [2.15, 4.43, 6.67], "Al6": [9.16, 10.41, 7.39], "Al7": [10.15, 7.38, 1.06], "Al8": [6.72, 7.25, 6.27], "Al9": [5.57, 5.66, 3.26], "Al10": [1.83, 10.7, 7.97], "Al11": [3.55, 9.36, 9.43], "Al12": [1.16, 7.33, 8.89], "Al13": [2.05, 1.73, 5.33], "Al14": [7.47, 1.43, 6.8], "Al15": [10.28, 11.08, 3.56], "Al16": [8.65, 8.2, 3.78], "Al17": [3.04, 5.98, 4.01], "Al18": [3.95, 3.55, 1.84], "Al19": [4.0, 6.62, 7.93], "Al20": [2.92, 0.42, 2.65], "Al21": [7.67, 2.97, 0.29], "Al22": [0.22, 1.63, 0.87], "Al23": [8.01, 4.48, 5.14], "Al24": [8.55, 0.62, 9.44], "Al25": [1.61, 8.7, 3.57], "Al26": [1.1, 4.72, 2.21], "Al27": [7.91, 8.29, 9.04], "Al28": [9.87, 2.8, 3.22], "Al29": [7.86, 5.78, 2.03], "Al30": [0.35, 6.05, 4.68], "Al31": [4.38, 8.55, 2.34], "Al32": [7.7, 0.39, 2.15], "Al33": [0.78, 10.07, 10.88], "Al34": [10.03, 5.36, 7.37], "Al35": [4.69, 3.72, 5.64], "Al36": [6.99, 10.04, 4.84], "Al37": [2.98, 2.4, 10.17], "Al38": [3.97, 9.02, 6.15], "Al39": [5.11, 0.81, 4.88], "Al40": [5.52, 6.89, 0.17], "Al41": [7.06, 4.31, 7.69], "Al42": [6.58, 2.65, 3.2], "Al43": [0.52, 2.28, 8.1], "O44": [4.55, 5.19, 4.71], "O45": [7.18, 8.22, 4.81], "O46": [6.41, 8.48, 9.95], "O47": [0.77, 9.97, 4.61], "O48": [6.97, 5.53, 6.29], "O49": [1.69, 1.3, 7.05], "O50": [0.57, 3.09, 1.83], "O51": [8.92, 2.34, 10.09], "O52": [8.6, 4.95, 8.4], "O53": [5.81, 9.51, 2.21], "O54": [10.44, 4.52, 3.46], "O55": [5.61, 1.06, 6.58], "O56": [8.2, 3.13, 3.87], "O57": [7.76, 3.13, 6.46], "O58": [5.17, 9.98, 5.28], "O59": [2.89, 7.78, 8.69], "O60": [2.81, 4.63, 2.67], "O61": [3.76, 3.77, 0.11], "O62": [8.71, 7.18, 10.12], "O63": [7.9, 10.87, 6.22], "O64": [0.64, 3.85, 7.33], "O65": [8.39, 4.48, 0.94], "O66": [7.63, 10.67, 0.83], "O67": [3.2, 5.08, 7.87], "O68": [5.5, 3.97, 2.48], "O69": [1.29, 2.3, 9.73], "O70": [0.74, 8.18, -0.24], "O71": [4.92, 7.58, 6.72], "O72": [1.93, 5.6, 5.42], "O73": [5.42, 2.56, 4.56], "O74": [4.33, 7.06, 3.25], "O75": [9.32, 1.2, 2.35], "O76": [6.41, 3.8, 9.38], "O77": [3.05, 9.62, 2.83], "O78": [6.94, 1.99, 1.59], "O79": [3.31, 0.85, 4.36], "O80": [7.06, 1.18, 8.53], "O81": [4.19, 8.06, 0.6], "O82": [9.46, 1.14, 7.66], "O83": [2.98, 3.16, 5.77], "O84": [8.5, 10.0, 3.59], "O85": [2.47, 8.45, 5.41], "O86": [6.21, 6.28, 1.62], "O87": [0.34, 5.85, 1.19], "O88": [2.14, 10.47, 9.74], "O89": [10.05, 7.63, 4.68], "O90": [1.61, 6.89, 3.4], "O91": [10.93, 8.78, 1.91], "O92": [3.58, 1.74, 1.61], "O93": [5.32, 3.91, 7.24], "O94": [10.02, 11.2, 10.48], "O95": [4.12, 2.17, 8.88], "O96": [3.39, 10.0, 7.56], "O97": [0.5, 5.73, 9.14], "O98": [4.87, 10.58, 9.69], "O99": [1.16, 11.48, 2.37], "O100": [6.63, 0.63, 3.67], "O101": [5.1, 6.08, 9.18], "O102": [7.79, 7.94, 7.4], "O103": [0.53, 7.24, 7.24], "O104": [0.4, 9.88, 7.29], "O105": [7.31, 5.49, 3.72], "O106": [0.53, 1.77, 4.43], "O107": [8.49, 9.93, 8.92], "O108": [8.81, 7.24, 2.33], "O109": [9.52, 5.26, 5.68], "Y110": [0.75, 8.6, 6.04]}}, "gap_in_hse06_ev": 5.28, "gap_in_r2scan_ev": 4.16, "levels": [{"charges": "+1/0", "above_valence_edge_in_hse06_ev": 0.79, "below_conduction_edge_in_hse06_ev": 4.48, "above_valence_edge_in_r2scan_ev": -0.01, "notes_on_hse06": ["Here a carrier lies mainly on the film's atoms beyond the defect's first neighbours at charge +1, in a trap that the film has anyway or that the defect made."]}, {"charges": "0/−1", "above_valence_edge_in_hse06_ev": 5.24, "below_conduction_edge_in_hse06_ev": 0.03, "above_valence_edge_in_r2scan_ev": 4.33, "notes_on_hse06": ["Here a carrier lies mainly on the film's atoms beyond the defect's first neighbours at charge −1, in a trap that the film has anyway or that the defect made."]}], "states_in_hse06": [{"charge": "+1", "unpaired_electrons": 1, "carriers": "some trapped elsewhere in the film", "lowest_of_the_charges_tried_at_fermi_levels": "below 0.79 eV", "formation_energy_in_r2scan_ev": -0.75, "correction_included_in_hse06_ev": 0.43, "bonds_of_the_added_Y": "O at 2.15, O at 2.16, O at 2.19, O at 2.21, O at 2.31, O at 2.65, O at 2.98 Å", "atoms_with_most_spin": [{"atom": "O97", "spin": 0.62, "from_the_added_atom_angstrom": 4.6, "bonds": "Al at 1.80, Al at 1.86 Å"}, {"atom": "O87", "spin": 0.35, "from_the_added_atom_angstrom": 5.5, "bonds": "Al at 1.75, Al at 1.77, Al at 1.96 Å"}], "other_minima": [{"uncorrected_energy_over_this_in_hse06_ev": 0.51, "unpaired_electrons": 1}, {"uncorrected_energy_over_this_in_hse06_ev": 0.83, "unpaired_electrons": 1, "carriers": "on or beside the defect"}, {"uncorrected_energy_over_this_in_hse06_ev": 1.05, "unpaired_electrons": 1, "carriers": "on or beside the defect"}], "unpaired_electrons_tried_in_either_method": [1], "starts": {"HSE06": 4, "r²SCAN": 11}, "largest_force_ev_per_angstrom": 0.022, "relaxed_positions_of_atoms_that_moved_over_0.15_angstrom": {"Al8": [6.89, 7.31, 6.32], "Al9": [5.4, 5.67, 3.26], "Al12": [1.29, 7.07, 9.17], "Al17": [3.09, 6.58, 4.42], "Al25": [1.51, 8.84, 3.26], "Al29": [7.73, 5.73, 2.1], "Al30": [0.25, 6.0, 4.57], "Al34": [9.87, 5.16, 7.26], "Al38": [4.24, 9.05, 6.24], "O44": [4.43, 5.36, 4.8], "O48": [7.09, 5.58, 6.4], "O60": [2.85, 4.62, 2.52], "O70": [0.84, 8.06, -0.16], "O71": [5.18, 7.69, 6.95], "O72": [1.76, 5.83, 5.55], "O83": [2.88, 3.29, 5.73], "O85": [3.04, 8.1, 5.45], "O87": [0.28, 5.87, 1.33], "O89": [9.82, 7.45, 4.69], "O90": [1.59, 7.11, 3.51], "O91": [10.72, 8.87, 1.8], "O97": [0.73, 5.49, 9.83], "O102": [8.05, 8.06, 7.34], "O103": [0.42, 6.77, 7.69], "O104": [0.41, 9.92, 7.47], "O105": [7.16, 5.5, 3.79], "O109": [9.5, 5.08, 5.58], "Y110": [0.99, 8.29, 6.18]}}, {"charge": "0", "unpaired_electrons": 0, "lowest_of_the_charges_tried_at_fermi_levels": "above 0.79 eV and below 5.24 eV", "formation_energy_in_r2scan_ev": -0.76, "bonds_of_the_added_Y": "O at 2.15, O at 2.20, O at 2.24, O at 2.27, O at 2.29, O at 2.38, O at 2.70 Å", "unpaired_electrons_tried_in_either_method": [0], "starts": {"HSE06": 2, "r²SCAN": 9}, "largest_force_ev_per_angstrom": 0.031, "relaxed_positions_of_atoms_that_moved_over_0.15_angstrom": {"Al1": [9.37, 5.37, 10.11], "Al2": [4.65, 4.28, 8.87], "Al6": [9.04, 9.93, 7.37], "Al8": [7.04, 7.34, 6.39], "Al12": [1.24, 7.04, 9.0], "Al14": [7.62, 1.37, 6.87], "Al17": [3.26, 6.55, 4.49], "Al19": [4.07, 6.77, 7.74], "Al20": [2.95, 0.61, 2.6], "Al25": [1.61, 9.12, 3.13], "Al30": [0.12, 5.81, 4.82], "Al33": [0.64, 9.96, 10.56], "Al34": [10.06, 5.11, 7.54], "Al38": [4.43, 9.02, 6.36], "O47": [0.89, 9.97, 4.49], "O48": [7.08, 5.6, 6.42], "O52": [8.61, 4.81, 8.52], "O60": [2.82, 4.73, 2.52], "O62": [8.66, 7.03, 10.11], "O67": [3.23, 5.21, 7.74], "O70": [0.65, 8.01, -0.35], "O71": [5.51, 7.88, 7.18], "O72": [1.8, 5.69, 5.35], "O74": [4.55, 7.23, 3.37], "O77": [3.17, 9.85, 2.64], "O85": [3.4, 7.59, 6.04], "O87": [0.3, 5.89, 1.37], "O89": [9.91, 7.33, 4.61], "O90": [2.02, 7.61, 3.8], "O91": [10.86, 8.8, 1.68], "O96": [3.33, 9.92, 7.41], "O97": [0.54, 5.47, 9.39], "O102": [8.26, 8.16, 7.37], "O103": [0.54, 6.81, 7.4], "O108": [8.68, 7.31, 2.24], "O109": [9.47, 4.97, 5.83], "Y110": [1.22, 8.25, 5.95]}}, {"charge": "−1", "unpaired_electrons": 1, "carriers": "some trapped elsewhere in the film", "lowest_of_the_charges_tried_at_fermi_levels": "above 5.24 eV", "formation_energy_in_r2scan_ev": 3.58, "correction_included_in_hse06_ev": 0.03, "bonds_of_the_added_Y": "O at 2.19, O at 2.24, O at 2.27, O at 2.27, O at 2.30, O at 2.33, O at 2.37, O at 2.73 Å", "atoms_with_most_spin": [{"atom": "Al33", "spin": 0.26, "from_the_added_atom_angstrom": 5.1, "bonds": "O at 1.73, O at 1.80, O at 1.84, O at 1.87 Å"}, {"atom": "Al11", "spin": 0.26, "from_the_added_atom_angstrom": 4.6, "bonds": "O at 1.81, O at 1.83, O at 1.86, O at 1.88 Å"}, {"atom": "O88", "spin": 0.1, "from_the_added_atom_angstrom": 4.2, "bonds": "Al at 1.74, Al at 1.81, Al at 1.84 Å"}], "other_minima": [{"uncorrected_energy_over_this_in_hse06_ev": 0.08, "unpaired_electrons": 1}], "unpaired_electrons_tried_in_either_method": [1], "starts": {"HSE06": 4, "r²SCAN": 11}, "largest_force_ev_per_angstrom": 0.018, "relaxed_positions_of_atoms_that_moved_over_0.15_angstrom": {"Al6": [8.91, 9.79, 7.24], "Al8": [6.97, 7.36, 6.34], "Al10": [1.7, 10.61, 7.59], "Al11": [3.3, 9.34, 9.91], "Al12": [1.26, 7.15, 8.98], "Al14": [7.9, 1.46, 6.88], "Al17": [3.28, 6.43, 4.46], "Al19": [4.07, 6.83, 7.77], "Al20": [2.94, 0.59, 2.58], "Al25": [1.67, 9.07, 3.03], "Al30": [0.12, 5.81, 4.8], "Al31": [4.54, 8.61, 2.5], "Al32": [7.7, 0.45, 2.0], "Al33": [0.81, 10.04, 10.6], "Al34": [10.1, 5.17, 7.53], "Al36": [7.06, 10.16, 4.73], "Al37": [2.98, 2.56, 10.18], "Al38": [4.35, 8.99, 6.22], "Al39": [4.83, 0.76, 5.09], "Al42": [6.56, 2.5, 3.27], "O45": [7.29, 8.32, 4.87], "O47": [0.93, 9.95, 4.37], "O48": [7.05, 5.62, 6.4], "O49": [1.61, 1.3, 6.92], "O53": [5.99, 9.5, 2.23], "O55": [4.76, 0.74, 6.78], "O58": [5.25, 10.04, 5.14], "O60": [2.8, 4.77, 2.6], "O61": [3.77, 3.93, 0.11], "O67": [3.24, 5.24, 7.8], "O68": [5.45, 3.87, 2.68], "O70": [0.64, 8.1, -0.38], "O71": [5.49, 7.98, 7.16], "O72": [1.8, 5.65, 5.31], "O73": [5.49, 2.4, 4.77], "O74": [4.67, 7.17, 3.48], "O77": [3.28, 9.86, 2.79], "O79": [3.22, 1.0, 4.28], "O80": [6.97, 1.13, 8.35], "O81": [4.28, 7.98, 0.82], "O82": [9.45, 1.28, 7.71], "O85": [3.47, 7.42, 6.03], "O86": [6.16, 6.08, 1.59], "O87": [0.31, 5.96, 1.36], "O88": [2.04, 10.48, 9.29], "O89": [9.94, 7.33, 4.53], "O90": [2.12, 7.58, 3.73], "O91": [10.77, 8.85, 1.7], "O92": [3.56, 1.92, 1.59], "O95": [4.18, 2.28, 9.01], "O96": [2.85, 9.78, 6.63], "O97": [0.56, 5.57, 9.37], "O98": [4.73, 10.52, 9.77], "O100": [6.79, 0.66, 3.54], "O102": [8.2, 8.09, 7.36], "O103": [0.61, 6.86, 7.36], "O104": [0.22, 9.8, 7.12], "O108": [8.64, 7.34, 2.2], "O109": [9.48, 5.0, 5.83], "Y110": [1.31, 8.28, 5.85]}}]}